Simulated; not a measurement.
{"formula": "Y3Rh7As4", "space_group": "C2/m", "property": "plasma frequency and Fermi velocity", "method": {"name": "r²SCAN", "program": "The DFT code and BoltzTraP2 26.3.1", "known_error": "In our tests on 28 metals, its plasma frequencies missed the measured ones by 13% in the median and were mostly too high, most of all in the magnets Fe and FeSn, at 1.7 and 2.6 times the measured."}, "notes": ["BoltzTraP2 interpolated the bands from 644 irreducible k-points. The sums over the Fermi surface are at 300 K, without spin–orbit coupling. The plasma frequency is Drude's, unscreened. All electrons are taken to have one mean free path λ, which isn't calculated. Correlations that make electrons heavier are left out."], "structure": {"cell": {"a": 15.236, "b": 4.025, "c": 9.336, "beta": 124.69}, "sites": [["Y", "2a", 0, 0, 0], ["Y", "4i", 0.3319, 0, 0.3372], ["Rh", "2c", 0, 0, 0.5], ["Rh", "4i", 0.1668, 0, 0.4245], ["Rh", "4i", 0.3021, 0, 0.9586], ["Rh", "4i", 0.4914, 0, 0.7208], ["As", "4i", 0.1092, 0, 0.8295], ["As", "4i", 0.3333, 0, 0.7287]], "relaxed_in": "r²SCAN", "starting_structure": "a calculated one from the Alexandria database"}, "values": {"plasma_frequency_eV": 2.56, "rms_fermi_velocity_1e5_m_per_s": 2.68, "resistivity_times_mean_free_path_1e-16_ohm_m2": 21.9, "lowest_plasma_frequency_eV": 2.13, "highest_plasma_frequency_eV": 2.99, "resistivity_times_mean_free_path_along_best_axis_1e-16_ohm_m2": 16.7, "resistivity_times_mean_free_path_along_worst_axis_1e-16_ohm_m2": 31.0}, "ground_state": {"method": "r²SCAN", "program": "dft", "energy_above_hull_meV_per_atom": 0, "magnetic_order": "none"}, "notes_on_the_results": {"notes": ["The plasma frequency is 2.99 eV at 9° from [10−1], 2.49 along b and 2.13 at 23° from [101], with a root mean square of 2.56. On their own k-mesh, these sums have 0.59 states per eV and atom at the Fermi level.", "The resistivity times λ is 16.7 × 10⁻¹⁶ Ω m² at 9° from [10−1], 22.3 along b and 31.0 at 23° from [101], with a harmonic mean of 21.9."]}, "run_times": {"this_property": ["r²SCAN single point with band energies, 5 runs (14 atoms, 225 k-points): from 15 s (bands at 95 k-points) to 42 s (bands at 320 k-points) on 16 vCPUs (AMD EPYC), summing to 2.7 min.", "BoltzTraP2, band interpolation and Boltzmann transport, 3 runs (14 atoms, 6 bands): from 3 s (95 irreducible k-points) to 4 s (644 irreducible k-points) on 4 vCPUs (AMD EPYC), summing to 10 s.", "Together these used 44 vCPU-minutes."]}}